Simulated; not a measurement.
{"formula": "BaAgCdCl6", "space_group": "C2", "property": "relaxed structure and formation energy", "method": {"name": "r²SCAN+rVV10", "program": "dft"}, "notes": ["A learned potential took the relaxation's first steps, and DFT finished it. No distortion of lower symmetry was looked for, except any that an order of spins or orbitals brings, so the crystal may be unstable against one.", "The hull is built from a list of measured and predicted phases of these elements, in the same method. Most of those were relaxed by a learned potential and then loosely by DFT, which in a few left the potential's cell as it was.", "In our tests the cohesive energies of 22 transition metals missed by 0.4 eV per atom on average, and a compound carries its elements' errors in proportion.", "A label such as Cl1 counts that element's sites, in the structure's order.", "The formation energy is relative to fcc Ag, bcc Ba, hcp Cd and Cl₂ molecules.", "Our list of phases has no other structure of this formula, so none was compared.", "Its gap is called direct or indirect in the zone of the magnetic cell, which is twice as large as the crystal's primitive cell and folds its bands.", "Without a U, the gap in r²SCAN+rVV10 of a compound with moments on an open d shell can be several times too narrow.", "r²SCAN+rVV10 can choose the wrong magnetic order, or give one to a crystal that really has none."], "caution": "Some of these results are doubtful; see the notes after them.", "values": {"formation_energy_eV_per_atom": -1.612, "energy_above_hull_meV_per_atom": 66, "cohesive_energy_eV_per_atom": 3.23, "band_gap_eV": 0.62, "gap_is_direct": false, "least_direct_gap_eV": 0.74, "density_g_per_cm3": 3.67, "volume_Å3_per_atom": 28.64, "magnetic_order": "antiferromagnetic", "kind_of_order_is_decided_in_this_method": false, "net_moment_μB_per_formula_unit": 0.0, "dimensions_of_bonding": 3, "is_polar": true, "nearest_neighbours_Å": {"Ag–Cl": 2.46, "Cd–Cl": 2.54, "Ba–Cl": 3.05}, "neighbours": {"Ag": "6 Cl (2 at 2.46, 2 at 2.47 and 2 at 2.94 Å) [AgCl₆ octahedron, uneven bonds, angles 83 to 99°]", "Ba": "6 Cl (2 at 3.05, 2 at 3.08 and 2 at 3.09 Å) [BaCl₆ octahedron, angles 83 to 106°]", "Cd": "6 Cl (2 at 2.54, 2 at 2.67 and 2 at 2.68 Å) [CdCl₆ octahedron, angles 79 to 109°]", "Cl1": "1 Ag at 2.46 Å, 1 Cd at 2.67 Å (Ag–Cl–Cd 97°) and 1 Ba at 3.08 Å", "Cl2": "1 Cd at 2.54 Å, 1 Ag at 2.94 Å and 1 Ba at 3.05 Å", "Cl3": "1 Ag at 2.47 Å, 1 Cd at 2.68 Å (Ag–Cl–Cd 99°) and 1 Ba at 3.09 Å"}, "shortest_distances_of_other_pairs_Å": {"Ag–Cd": 3.86}, "lowest_mixture_of_other_formulas": [{"formula": "BaCl2", "space_group": "Pnma", "share_of_atoms": 0.333, "formation_energy_eV_per_atom": -3.03, "structure_is_from": "the Materials Project"}, {"formula": "CdCl2", "space_group": "R-3m", "share_of_atoms": 0.333, "formation_energy_eV_per_atom": -1.429, "structure_is_from": "the Materials Project"}, {"formula": "Ag3Cl5", "space_group": "C2/m", "share_of_atoms": 0.296, "formation_energy_eV_per_atom": -0.621, "structure_is_by_analogy": true}, {"formula": "Cl2", "space_group": "Cmce", "share_of_atoms": 0.037, "formation_energy_eV_per_atom": -0.207, "structure_is_from": "the Materials Project"}], "energy_above_that_mixture_meV_per_atom": 66}, "structure": {"cell": {"a": 7.073, "b": 11.049, "c": 6.62, "beta": 94.91}, "sites": [["Ag", "2a", 0, 0, 0], ["Ba", "2b", 0, 0.6789, 0.5], ["Cd", "2a", 0, 0.3493, 0], ["Cl", "4c", 0.1246, 0.1623, 0.2292], ["Cl", "4c", 0.1846, 0.4819, 0.26], ["Cl", "4c", 0.1869, 0.8468, 0.2015]], "relaxed_in": "r²SCAN+rVV10", "before_relaxation": {"source": "a calculated one from the Alexandria database", "space_group": "C2", "cell": {"a": 7.244, "b": 11.294, "c": 6.739, "beta": 94.86}, "sites": [["Ag", "2a", 0, 0, 0], ["Ba", "2b", 0, 0.6756, 0.5], ["Cd", "2a", 0, 0.3482, 0], ["Cl", "4c", 0.1273, 0.1627, 0.2241], ["Cl", "4c", 0.176, 0.4827, 0.255], ["Cl", "4c", 0.1822, 0.8478, 0.2018]]}}, "notes_on_the_results": {"notes": ["Through its 6 Cl, Ag shares edges with 3 Cd, and corners with 6 Ba. Through its 6 Cl, Ba shares corners with 6 Ag and 6 Cd. Through its 6 Cl, Cd shares edges with 3 Ag, and corners with 6 Ba.", "The magnetic order is undecided, since the lowest states are too close to rank with confidence.", "The gap depends on the order: in r²SCAN+rVV10 and on the same k-points, another state, with a net moment of 1.0 μB per formula unit, has a gap that is 0.09 eV narrower."], "on_the_method": {"known_error": "On compounds with a large volume per atom in our tests, it missed measured formation enthalpies by 0.06 eV per atom and volumes by 1.7% on average. Its competing phases and elements may have used any of our builds. Put on one zero, their energies agreed within 0.13 meV per atom in nine of ten, but about one magnetic run in fifty ended in another state."}}, "run_times": {"relaxation_and_ground_state": ["The learned potential PET-MAD, first guess at the structure, which DFT may not use (9 atoms): 17 s on 4 vCPUs (AMD EPYC).", "r²SCAN+rVV10 single point, 5 runs (9 atoms): from 12 s (45 k-points, light settings) to 22 s (4×4×4 k-mesh, spin-polarised, light settings) on 4 vCPUs (Intel Xeon), summing to 96 s.", "r²SCAN+rVV10 single point, 9 runs (spin-polarised): from 11 s (18 atoms, 24 k-points, light settings) to 34 s (18 atoms, 96 k-points) on 16 vCPUs (Intel Xeon), summing to 3.0 min.", "r²SCAN+rVV10 relaxation (9 atoms, 72 k-points, spin-polarised, 6 steps): 15 s on 16 vCPUs (Intel Xeon).", "r²SCAN+rVV10 single point with band energies, 2 runs (18 atoms, 96 k-points, spin-polarised): 60 s (bands at 42 k-points) and 76 s (bands at 78 k-points) on 16 vCPUs (Intel Xeon).", "Together these used 96 vCPU-minutes."]}}